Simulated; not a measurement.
{"formula": "TbCo4B", "space_group": "P6/mmm", "property": "surface energy and work function", "of": {"face": "(1 0 -1 1)", "terminations": ["Tb, with Co at 0.63 Å beneath it as cut", "Co, with Co at 0.15 Å and 2 Co at 0.42 Å beneath it as cut"]}, "method": {"name": "r²SCAN on a slab", "program": "our DFT code", "known_error": "In our r²SCAN tests on four faces of Fe and Ni, work functions were 0.25 to 1.0 eV too low, and Fe's mean surface energy matched measurement; other magnets' are untested."}, "notes": ["The slab was started in the crystal's magnetic order, and no other was tried at the face.", "The surface stress is rough: in our test on one face of a metal, it went from 0.8 to 1.9 N/m with the mesh and the thickness.", "The moments are sizes, for each element's outermost atoms, however deep those lie. Each is within a sphere whose radius is about 0.4 of its atom's shortest bond, so a change in that bond at the face changes the value by that alone.", "The cut breaks 29.9 Tb–Co (2.88 to 3.18 Å), 24.9 Co–Co (2.40 to 2.92 Å), 7.5 Tb–B (2.85 to 2.92 Å), 5.0 Co–B (2.04 Å) and 2.5 Tb–Tb (3.38 Å) bonds per nm², for the two new faces together.", "The slab's two sides differ, so its energy and stress are their means, and any pair of numbers is in the order of the terminations.", "The slab is bare and stoichiometric. A learned potential (PET-OMat) chose its cut and starting positions, from which r²SCAN relaxed it, with its middle held. A reconstruction may have been missed, and no other thickness was tried.", "The remaining notes are on the crystal's structure and ground state.", "Tb is calculated as trivalent, with its 4f electrons held in the core, so their moment and levels are left out. Its PAW file is pslibrary's, regenerated with an added f projector that was set by agreement with VASP.", "r²SCAN puts the magnetic metals Cr, Fe and Co too low in energy beside many of their compounds, so one that has been made can seem unstable, most of all where that element is among its competing phases.", "r²SCAN can give a metal moments that are too large, or that the real one lacks, and can choose the wrong order."], "caution": "The crystal's structure or ground state is in some doubt; see the notes after the results.", "values": {"mean_surface_energy_J_per_m2": 2.2, "work_function_eV": [3.19, 4.58], "mean_tensile_surface_stress_averaged_over_directions_N_per_m": 0.9, "outer_atoms_move_out_from_slab_middle_A": [{"Tb": -0.04}, {"Co": -0.17}], "moment_within_spheres_of_topmost_atoms_μB": [{"Co": 1.91}, {"Co": 1.89}], "their_moment_within_spheres_in_the_crystal_μB": [{"Co": 1.91}, {"Co": 1.91}]}, "structure": {"cell": {"a": 5.019, "c": 6.76}, "sites": [["Tb", "1a", 0, 0, 0], ["Tb", "1b", 0, 0, 0.5], ["Co", "2c", "1/3", "2/3", 0], ["Co", "6i", 0.5, 0, 0.2861], ["B", "2d", "1/3", "2/3", 0.5]], "relaxed_in": "r²SCAN", "starting_structure": "a calculated one from the Materials Project", "slab": {"atoms": 36, "thickness_A": 11.0, "surface_cell": {"a": 4.99, "b": 8.4, "gamma": 106.5}}}, "ground_state": {"method": "r²SCAN", "program": "our DFT code", "energy_above_hull_meV_per_atom": 53, "magnetic_order_without_4f_moments": "ferromagnetic", "kind_of_order_is_decided_in_this_method": false}, "notes_on_the_results": {"notes": ["Another cut of this face gives 2.19 J/m².", "The remaining notes are on the crystal's structure and ground state.", "The magnetic order is undecided, since no other order was obtained on this structure.", "A distortion to a lower symmetry strains the crystal by up to 1.3% and shifts atoms by up to 0.03 Å, which is averaged out in the structure that is given."]}, "run_times": {"this_property": ["The learned potential PET-OMat, first guess at the structure, which DFT may not use (12 atoms): 8 s on 4 vCPUs (Intel Xeon).", "The learned potential PET-OMat, screening and relaxations of candidate slabs, 4 runs (at most 96 atoms): from 61 s (1 face) to 2.5 min (12 faces) on 16 vCPUs, summing to 6.2 min.", "Our DFT code, r²SCAN relaxation in a fixed cell, 4 runs (spin-polarised, cell with vacuum): from 2.0 min (24 atoms, 64 k-points, 5 steps) to 9.6 min (72 atoms, 24 k-points, 6 steps) on 16 vCPUs (Intel Xeon), summing to 25 min.", "Our DFT code, r²SCAN single point, 8 runs (spin-polarised): from 43 s (12 atoms, 1,210 k-points) to 23 min (72 atoms, 44 k-points, cell with vacuum) on 16 vCPUs (Intel Xeon), summing to 58 min.", "Together these used 24 vCPU-hours.", "These runs were for 4 cuts of its faces together."]}}